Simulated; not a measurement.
{"material": "amorphous SiO₂/largely crystalline HfO₂ with an oxide layer of Na", "family": "dipole layers between amorphous silica and largely crystalline hafnia", "design": {"dopant": "Na", "codopant": null, "share": 50}, "added_cations_1e14_per_cm2": {"Na": 7.26}, "method": "Learned potentials made this structure. NEP89 quenched the two films, and PET-MAD relaxed them, and then, with every mass set to 25 u, melted the middle of the stack at 5000 K, held it at 3200 K for 4.5 ps, cooled it to 1400 K in 9 ps and then to 100 K, and relaxed it. r²SCAN at 500 eV (PAW, Γ point, dipole correction) then relaxed it for up to 12 steps, towards 0.12 eV/Å. Atoms tagged 0 stayed where the potentials put them, and those tagged 2 moved as one body. The undoped stacks' and crystalline oxides' values were calculated beforehand in the DFT code, with the same PAW files. A threshold shift is the vacuum step of a blank, which is the same stack with a layer of HfO₂, less this stack's.", "check_against_measurements": "This method missed its check: for six elements, differences between mean shifts were 0.32 V off, where 0.25 was allowed and predicting no change gives 0.44. That supports a large change's direction, and not its size. The other quantities are unchecked. No measured shift was compared for Na.", "limits": "There is no silicon channel, gate metal or fixed charge, and the layer was put at the interface by hand. The potentials have no explicit long-range electrostatics. PET-MAD's energies favour large dipoles more than r²SCAN's do, so it probably exaggerates differences between layers. The slab's free faces can set its gap. The melt's height is fixed by an assumed volume for each oxide, which the added thickness mostly repeats.", "note": "This is one small glass. Its step scatters from glass to glass by 0.6 to 1.2 V, depending on the layer, so only the mean of many is a prediction. A state's shares are as the DFT code divides it among the atoms, and another division would give other shares.", "zero_of_the_shifts": "The blank only adds HfO₂ to HfO₂, which should shift nothing, yet its vacuum step lies 0.26 ± 0.05 V from that of the stack with no layer, for an unknown cause. So the zero of these shifts is unsure by about that much, and those from the blank were mostly more negative than the measured ones.", "threshold_shift_of_all_cells_V": {"mean": -1.595, "standard_error": 0.097, "cells": 127, "mean_from_the_stack_with_no_layer": -1.33}, "r2SCAN": {"vacuum_step_hafnia_less_silica_eV": -2.219, "slab_gap_eV": 3.378, "highest_filled_state_shares": {"O": 0.93, "Si": 0.04, "Hf": 0.0, "Na": 0.02}, "lowest_empty_state_shares": {"O": 0.39, "Si": 0.0, "Hf": 0.61, "Na": 0.0}, "threshold_shift_V": 0.943, "largest_force_left_eV_per_angstrom": 0.069, "dopants": {"Na": {"effective_coordination_number": 3.48, "oxygen_bond_angstrom": 2.329, "share_of_its_oxygens_on_Si": 0.74, "share_of_its_oxygens_on_Hf": 0.42}}, "Si_O_Si_bridges": 43, "oxygens_on_one_Si": 10, "O_O_bonds": 0}, "structure_from_the_learned_potentials": {"cell_angstrom": [10.5, 10.5, 28.0], "elements": "O O O O O O Si O Si Si Si O O O O O Si Si Si O O O O O O Si Si Si O O O Si O O O O Si O O O O Si O O O O Si Si O O Si Si O O Si O O O O O Si Si Si Si O O O Si O O O Si O O Hf O O Hf Hf Hf O O O Hf O O O O Hf O O O Hf O O Hf O O O O Hf O Hf O O Hf O O O O O O Hf Hf Hf O Hf Hf O O O Hf Hf O Hf O O O Hf O Hf O O O O O O O O Hf Hf O O Hf Na Na Na O Na O Na Na O Na Na O", "tags": "010001100100101110101101100111011110100001101111011100001100000110101010222211121121122122122121222111221222211122111111122211121211212121222211111111111111", "positions_angstrom": [[2.609, 7.785, 8.139], [6.306, 5.486, 11.435], [5.663, 5.964, 8.356], [4.306, 8.141, 6.191], [8.296, 1.01, 6.028], [7.106, 8.231, 11.883], [9.004, 1.852, 11.793], [8.242, 5.737, 7.351], [5.286, 4.387, 8.29], [10.058, 4.452, 11.543], [10.488, 8.053, 6.305], [6.395, 3.799, 7.281], [2.522, 3.72, 9.754], [2.153, 3.563, 5.571], [5.149, 3.736, 9.752], [0.969, 9.671, 9.547], [1.086, 7.082, 12.038], [8.825, 5.439, 5.865], [1.268, 8.125, 9.04], [3.838, 4.085, 7.628], [4.148, 1.427, 9.376], [2.386, 6.907, 13.06], [0.274, 1.742, 5.861], [7.684, 2.733, 11.369], [10.141, 0.872, 15.402], [6.728, 1.001, 6.358], [0.624, 3.317, 6.105], [5.702, 9.153, 11.497], [7.657, 6.916, 9.671], [9.48, 0.733, 10.672], [6.477, 1.127, 7.986], [5.404, 0.457, 9.046], [0.571, 5.508, 12.153], [6.075, 10.396, 10.439], [6.206, 3.755, 13.276], [6.797, 8.0, 7.375], [1.034, 3.412, 9.204], [1.538, 8.068, 5.787], [9.853, 0.628, 8.055], [2.889, 5.972, 6.116], [6.051, 10.086, 5.934], [2.203, 5.999, 14.463], [1.018, 1.826, 9.542], [4.785, 4.361, 5.211], [3.814, 2.602, 11.786], [1.38, 7.263, 10.406], [3.839, 2.814, 10.232], [0.092, 0.532, 9.467], [9.567, 6.902, 5.567], [10.361, 4.257, 9.966], [8.754, 1.463, 14.701], [6.59, 6.986, 10.908], [9.976, 4.324, 5.535], [4.895, 9.647, 8.256], [7.15, 6.618, 8.168], [6.222, 2.207, 5.374], [3.416, 6.659, 15.4], [0.15, 8.197, 12.61], [7.487, 4.775, 5.102], [0.604, 3.731, 7.66], [3.409, 4.463, 6.094], [5.507, 8.925, 6.937], [6.265, 3.812, 5.66], [7.154, 4.192, 12.109], [5.175, 7.809, 10.641], [0.049, 7.833, 7.957], [10.213, 2.915, 12.141], [2.859, 7.511, 6.556], [8.619, 4.96, 12.095], [9.984, 9.557, 5.956], [8.737, 0.921, 13.101], [9.77, 0.587, 6.448], [8.925, 3.618, 20.884], [1.932, 8.869, 20.891], [7.176, 10.283, 21.369], [3.676, 1.223, 22.898], [0.18, 4.822, 19.278], [3.876, 0.841, 17.273], [1.945, 3.808, 18.782], [5.427, 2.37, 22.472], [3.778, 4.885, 19.224], [8.96, 4.805, 17.209], [3.681, 8.914, 22.849], [10.468, 0.729, 17.385], [3.553, 7.572, 18.561], [1.929, 6.148, 21.081], [7.178, 6.474, 22.893], [0.713, 6.256, 15.173], [7.177, 5.033, 21.368], [1.928, 3.62, 20.887], [1.991, 5.201, 17.356], [5.43, 3.616, 20.885], [3.677, 10.282, 21.373], [5.673, 7.236, 17.139], [8.927, 8.867, 20.887], [7.269, 6.04, 17.649], [0.179, 6.474, 22.896], [5.426, 0.896, 21.084], [7.178, 1.224, 22.894], [7.116, 9.938, 19.19], [0.254, 6.418, 17.185], [1.926, 0.095, 17.368], [8.926, 2.371, 22.469], [3.679, 3.665, 22.843], [5.831, 1.9, 17.754], [1.93, 7.618, 22.473], [1.928, 0.897, 21.083], [0.177, 1.225, 22.896], [3.679, 6.472, 22.894], [3.453, 2.495, 18.425], [1.324, 8.085, 16.908], [5.5, 4.717, 17.154], [0.178, 10.284, 21.372], [3.678, 5.033, 21.368], [8.955, 8.54, 18.817], [8.628, 3.019, 14.815], [5.289, 3.508, 18.768], [3.909, 6.114, 17.219], [7.195, 4.504, 19.156], [0.198, 7.508, 19.012], [4.998, 9.731, 12.76], [5.428, 7.62, 22.469], [1.928, 2.37, 22.471], [0.177, 8.915, 22.847], [5.387, 8.618, 18.751], [3.744, 10.003, 19.219], [5.385, 9.866, 17.123], [8.927, 0.894, 21.081], [1.87, 8.889, 18.662], [5.426, 8.868, 20.885], [7.193, 0.44, 17.309], [7.206, 7.349, 19.151], [5.428, 6.145, 21.079], [3.896, 1.331, 15.483], [7.175, 8.916, 22.844], [0.499, 2.558, 18.13], [7.178, 3.667, 22.846], [8.944, 9.826, 17.26], [0.175, 3.666, 22.843], [0.177, 5.034, 21.369], [8.928, 7.62, 22.472], [8.928, 6.146, 21.082], [8.608, 1.786, 17.979], [9.141, 3.558, 18.703], [8.989, 9.321, 11.971], [6.29, 3.108, 15.346], [10.397, 4.222, 14.478], [0.124, 10.091, 19.214], [2.753, 2.312, 13.776], [2.431, 4.455, 14.215], [4.568, 8.902, 14.746], [5.554, 1.472, 12.708], [7.422, 0.753, 15.362], [4.172, 4.761, 12.612], [0.384, 8.704, 14.77], [8.826, 7.258, 17.131]]}, "structure_after_r2SCAN": {"cell_angstrom": [10.5, 10.5, 28.0], "elements": "O O O O O O Si O Si Si Si O O O O O Si Si Si O O O O O O Si Si Si O O O Si O O O O Si O O O O Si O O O O Si Si O O Si Si O O Si O O O O O Si Si Si Si O O O Si O O O Si O O Hf O O Hf Hf Hf O O O Hf O O O O Hf O O O Hf O O Hf O O O O Hf O Hf O O Hf O O O O O O Hf Hf Hf O Hf Hf O O O Hf Hf O Hf O O O Hf O Hf O O O O O O O O Hf Hf O O Hf Na Na Na O Na O Na Na O Na Na O", "tags": "010001100100101110101101100111011110100001101111011100001100000110101010222211121121122122122121222111221222211122111111122211121211212121222211111111111111", "positions_angstrom": [[2.609, 7.785, 8.139], [6.539, 5.509, 11.472], [5.663, 5.964, 8.356], [4.306, 8.141, 6.191], [8.296, 1.01, 6.028], [7.333, 8.28, 11.854], [9.281, 1.917, 11.786], [8.242, 5.737, 7.351], [5.286, 4.387, 8.29], [10.311, 4.528, 11.543], [10.488, 8.053, 6.305], [6.395, 3.799, 7.281], [2.608, 3.703, 9.788], [2.153, 3.563, 5.571], [5.214, 3.741, 9.757], [1.023, 9.686, 9.511], [1.311, 7.132, 12.055], [8.825, 5.439, 5.865], [1.28, 8.13, 9.028], [3.838, 4.085, 7.628], [4.201, 1.408, 9.438], [2.704, 7.018, 12.966], [0.274, 1.742, 5.861], [7.94, 2.78, 11.41], [10.69, 1.133, 15.368], [6.728, 1.001, 6.358], [0.624, 3.317, 6.105], [5.906, 9.193, 11.526], [7.722, 6.936, 9.638], [9.622, 0.758, 10.674], [6.477, 1.127, 7.986], [5.441, 0.437, 9.054], [0.836, 5.543, 12.222], [6.191, 10.382, 10.402], [6.494, 3.799, 13.318], [6.797, 8.0, 7.375], [1.131, 3.442, 9.18], [1.538, 8.068, 5.787], [9.853, 0.628, 8.055], [2.889, 5.972, 6.116], [6.051, 10.086, 5.934], [2.681, 6.212, 14.426], [1.09, 1.848, 9.466], [4.785, 4.361, 5.211], [3.968, 2.642, 11.831], [1.433, 7.292, 10.407], [3.929, 2.81, 10.272], [0.167, 0.554, 9.418], [9.567, 6.902, 5.567], [10.541, 4.384, 9.956], [9.28, 1.677, 14.667], [6.752, 7.019, 10.939], [9.976, 4.324, 5.535], [4.895, 9.647, 8.256], [7.15, 6.618, 8.168], [6.222, 2.207, 5.374], [3.925, 6.9, 15.313], [0.39, 8.231, 12.688], [7.487, 4.775, 5.102], [0.604, 3.731, 7.66], [3.409, 4.463, 6.094], [5.507, 8.925, 6.937], [6.265, 3.812, 5.66], [7.427, 4.239, 12.139], [5.317, 7.819, 10.762], [0.049, 7.833, 7.957], [10.507, 2.974, 12.059], [2.859, 7.511, 6.556], [8.874, 5.024, 12.105], [9.984, 9.557, 5.956], [9.166, 1.014, 13.133], [9.77, 0.587, 6.448], [9.515, 3.841, 20.836], [2.522, 9.092, 20.842], [7.766, 10.505, 21.321], [4.266, 1.446, 22.85], [0.764, 5.067, 19.232], [4.465, 1.082, 17.24], [2.528, 4.055, 18.724], [6.017, 2.593, 22.424], [4.357, 5.138, 19.178], [9.544, 5.045, 17.158], [4.271, 9.137, 22.801], [11.049, 0.982, 17.344], [4.116, 7.818, 18.461], [2.519, 6.37, 21.033], [7.768, 6.696, 22.845], [1.22, 6.486, 15.179], [7.767, 5.255, 21.32], [2.518, 3.842, 20.838], [2.569, 5.463, 17.322], [6.02, 3.839, 20.837], [4.267, 10.505, 21.324], [6.238, 7.475, 17.078], [9.517, 9.09, 20.839], [7.842, 6.291, 17.593], [0.769, 6.696, 22.847], [6.016, 1.118, 21.035], [7.768, 1.447, 22.846], [7.709, 10.157, 19.164], [0.811, 6.648, 17.171], [2.508, 0.358, 17.358], [9.516, 2.593, 22.421], [4.269, 3.888, 22.795], [6.409, 2.143, 17.745], [2.52, 7.841, 22.425], [2.518, 1.12, 21.034], [0.767, 1.448, 22.848], [4.269, 6.694, 22.846], [4.036, 2.764, 18.347], [1.846, 8.358, 16.863], [6.061, 4.952, 17.093], [0.768, 10.506, 21.324], [4.268, 5.255, 21.319], [9.535, 8.785, 18.77], [9.146, 3.236, 14.698], [5.865, 3.768, 18.714], [4.472, 6.348, 17.127], [7.777, 4.758, 19.104], [0.784, 7.75, 18.984], [5.303, 9.813, 12.821], [6.018, 7.842, 22.421], [2.518, 2.592, 22.423], [0.767, 9.138, 22.799], [5.952, 8.842, 18.701], [4.336, 10.232, 19.183], [5.973, 10.101, 17.104], [9.518, 1.117, 21.033], [2.44, 9.132, 18.605], [6.016, 9.09, 20.836], [7.772, 0.687, 17.319], [7.774, 7.577, 19.101], [6.018, 6.367, 21.031], [4.474, 1.51, 15.44], [7.765, 9.138, 22.796], [1.075, 2.822, 18.06], [7.768, 3.889, 22.797], [9.526, 10.071, 17.221], [0.765, 3.889, 22.794], [0.767, 5.257, 21.32], [9.518, 7.842, 22.424], [9.518, 6.369, 21.033], [9.2, 2.019, 17.977], [9.728, 3.807, 18.65], [9.236, 9.367, 12.02], [6.846, 3.276, 15.364], [10.898, 4.475, 14.432], [0.696, 10.335, 19.17], [3.082, 2.473, 13.896], [2.896, 4.654, 14.261], [5.097, 9.082, 14.852], [5.733, 1.562, 12.819], [7.97, 1.012, 15.397], [4.479, 4.792, 12.528], [0.783, 8.898, 14.762], [9.401, 7.507, 17.105]]}, "run_times": ["melt and quench of 2 cells with the learned potential PET-MAD, 64 runs (156 atoms): 2,113 to 5,849 s each on 4 vCPUs (AMD EPYC, Intel Xeon).", "r²SCAN relaxation, 127 runs (156 atoms): 108 to 734 s each on 16 vCPUs (AMD EPYC, Intel Xeon).", "HSE06 single point, 4 runs (156 atoms): 373 to 751 s each on 16 vCPUs (AMD EPYC, Intel Xeon)."]}